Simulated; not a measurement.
{"formula": "LaPt2In", "space_group": "R-3m", "property": "relaxed structure and formation energy", "method": {"name": "r²SCAN", "program": "our DFT code", "known_error": "On alloys and other crystals with few anions or none in our tests, it missed measured formation enthalpies by 0.05 eV per atom and volumes by 1.5% on average. Its competing phases and elements may have used any of our builds. Put on one zero, their energies agreed within 0.13 meV per atom in nine of ten, but about one magnetic run in fifty ended in another state."}, "notes": ["A learned potential took the relaxation's first steps, and DFT finished it. No distortion of lower symmetry was looked for, except any that an order of spins or orbitals brings, so the crystal may be unstable against one.", "The values with spin–orbit coupling rest on a further run, with no atom moved. All the others leave it out. In our tests on six compounds, our DFT code and VASP differed by 0.01 eV per atom on average in the coupling's effect on the formation energy.", "The hull is built from a list of measured and predicted phases of these elements, in the same method. Most of those were relaxed by a learned potential and then loosely by DFT, which in a few left the potential's cell as it was.", "In our tests the cohesive energies of 22 transition metals missed by 0.4 eV per atom on average, and a compound carries its elements' errors in proportion.", "The states at the Fermi level are averaged over about 0.1 eV.", "The formation energy is relative to double hcp La, fcc Pt and tetragonal In."], "values": {"formation_energy_eV_per_atom": -1.004, "energy_above_hull_meV_per_atom": 25, "cohesive_energy_eV_per_atom": 5.43, "band_gap_eV": 0.0, "states_at_fermi_level_per_eV_per_atom": 0.49, "unenhanced_sommerfeld_coefficient_mJ_per_K2_per_mol_of_atoms": 1.16, "density_g_per_cm3": 11.91, "volume_Å3_per_atom": 22.44, "magnetic_order": "none", "formation_energy_with_spin_orbit_eV_per_atom": -0.965, "band_gap_with_spin_orbit_eV": 0.0, "states_at_fermi_level_with_spin_orbit_per_eV_per_atom": 0.46, "dimensions_of_bonding": 3, "is_polar": false, "nearest_neighbours_Å": {"Pt–In": 2.75, "La–Pt": 3.09}, "neighbours": {"La": "8 Pt (2 at 3.09 and 6 at 3.20 Å) and 6 In at 3.61 Å", "Pt": "3 In at 2.75 Å, 3 Pt at 2.98 Å and 4 La (1 at 3.09 and 3 at 3.20 Å)", "In": "6 Pt at 2.75 Å and 6 La at 3.61 Å [distorted icosahedron]"}, "lowest_mixture_of_other_formulas": [{"formula": "LaPt2In2", "space_group": "P2_1/m", "share_of_atoms": 0.469, "formation_energy_eV_per_atom": -0.937, "structure_is_by_analogy": true}, {"formula": "La7Pt16", "space_group": "I-42m", "share_of_atoms": 0.359, "formation_energy_eV_per_atom": -1.148, "structure_is_by_analogy": true}, {"formula": "La3Pt4In4", "space_group": "Immm", "share_of_atoms": 0.172, "formation_energy_eV_per_atom": -1.033, "structure_is_from": "Alexandria"}], "energy_above_that_mixture_meV_per_atom": 25}, "structure": {"cell": {"a": 4.621, "c": 14.564}, "sites": [["La", "3a", 0, 0, 0], ["Pt", "6c", 0, 0, 0.2124], ["In", "3b", 0, 0, 0.5]], "relaxed_in": "r²SCAN", "before_relaxation": {"source": "a calculated one from the Alexandria database", "space_group": "R-3m", "cell": {"a": 4.673, "c": 14.339}, "sites": [["La", "3a", 0, 0, 0], ["Pt", "6c", 0, 0, 0.2145], ["In", "3b", 0, 0, 0.5]]}}, "notes_on_the_results": {"notes": ["Another structure of this formula, one built by analogy with a form of LiLaPt₂, in space group Pnma, lies 24 meV per atom below the crystal. That structure has a formation energy of −1.029 eV per atom and 22.5 Å³ per atom, and is listed with 16 atoms in its primitive cell. On its own mesh of k-points, that structure's gap is zero in r²SCAN.", "No lower state came from starting with parallel spins."]}, "run_times": {"relaxation_and_ground_state": ["The learned potential PET-MAD, first guess at the structure, which DFT may not use (4 atoms): 9 s on 4 vCPUs (AMD EPYC).", "Our DFT code, r²SCAN single point, 4 runs (4 atoms): from 8 s (100 k-points, spin-polarised) to 11 s (432 k-points, spin-polarised, light settings) on 4 vCPUs (Intel Xeon), summing to 36 s.", "Our DFT code, r²SCAN relaxation (4 atoms, 448 k-points, 5 steps): 11 s on 4 vCPUs (Intel Xeon).", "Our DFT code, r²SCAN relaxation (4 atoms, 2,700 k-points, 5 steps): 18 s on 16 vCPUs (Intel Xeon).", "Our DFT code, r²SCAN single point with band energies (4 atoms, 675 k-points, bands at 264 k-points): 16 s on 4 vCPUs (Intel Xeon).", "Our DFT code, r²SCAN single point with density of states (4 atoms, 1,600 k-points): 24 s on 4 vCPUs (Intel Xeon).", "Our DFT code, r²SCAN+SOC single point with density of states (4 atoms, 1,600 k-points): 27 s on 16 vCPUs (Intel Xeon).", "Together these used 18 vCPU-minutes."]}}